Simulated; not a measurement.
{"material": "amorphous SiO₂/largely crystalline HfO₂ with an oxide layer of 75% Zr and 25% Sn", "family": "dipole layers between amorphous silica and largely crystalline hafnia", "design": {"dopant": "Zr", "codopant": "Sn", "share": 25}, "added_cations_1e14_per_cm2": {"Sn": 1.81, "Zr": 5.44}, "method": "Learned potentials made this structure. NEP89 quenched the two films, and PET-MAD relaxed them, and then, with every mass set to 25 u, melted the middle of the stack at 5000 K, held it at 3200 K for 4.5 ps, cooled it to 1400 K in 9 ps and then to 100 K, and relaxed it. r²SCAN at 500 eV (PAW, Γ point, dipole correction) then relaxed it for up to 12 steps, towards 0.12 eV/Å. Atoms tagged 0 stayed where the potentials put them, and those tagged 2 moved as one body. The undoped stacks' and crystalline oxides' values were calculated beforehand in the DFT code, with the same PAW files. A threshold shift is the vacuum step of a blank, which is the same stack with a layer of HfO₂, less this stack's.", "check_against_measurements": "This method missed its check: for six elements, differences between mean shifts were 0.32 V off, where 0.25 was allowed and predicting no change gives 0.44. That supports a large change's direction, and not its size. The other quantities are unchecked. No measured shift was compared for Sn. No measured shift was compared for Zr.", "limits": "There is no silicon channel, gate metal or fixed charge, and the layer was put at the interface by hand. The potentials have no explicit long-range electrostatics. PET-MAD's energies favour large dipoles more than r²SCAN's do, so it probably exaggerates differences between layers. The slab's free faces can set its gap. The melt's height is fixed by an assumed volume for each oxide, which the added thickness mostly repeats.", "note": "This is one small glass. Its step scatters from glass to glass by 0.6 to 1.2 V, depending on the layer, so only the mean of many is a prediction. A state's shares are as the DFT code divides it among the atoms, and another division would give other shares.", "zero_of_the_shifts": "The blank only adds HfO₂ to HfO₂, which should shift nothing, yet its vacuum step lies 0.26 ± 0.05 V from that of the stack with no layer, for an unknown cause. So the zero of these shifts is unsure by about that much, and those from the blank were mostly more negative than the measured ones. This layer's mean shift is negative from the blank and positive from the stack with no layer, so the calculation doesn't show which way it moves a threshold.", "threshold_shift_of_all_cells_V": {"mean": -0.15, "standard_error": 0.069, "cells": 124, "mean_from_the_stack_with_no_layer": 0.107}, "r2SCAN": {"vacuum_step_hafnia_less_silica_eV": -0.375, "slab_gap_eV": 3.769, "highest_filled_state_shares": {"O": 0.96, "Si": 0.0, "Hf": 0.03, "Zr": 0.01, "Sn": 0.0}, "lowest_empty_state_shares": {"O": 0.55, "Si": 0.07, "Hf": 0.01, "Zr": 0.04, "Sn": 0.32}, "threshold_shift_V": -1.328, "largest_force_left_eV_per_angstrom": 0.065, "dopants": {"Sn": {"effective_coordination_number": 4.72, "oxygen_bond_angstrom": 2.005, "share_of_its_oxygens_on_Si": 0.4, "share_of_its_oxygens_on_Hf": 0.1}, "Zr": {"effective_coordination_number": 5.79, "oxygen_bond_angstrom": 2.104, "share_of_its_oxygens_on_Si": 0.23, "share_of_its_oxygens_on_Hf": 0.5}}, "Si_O_Si_bridges": 43, "oxygens_on_one_Si": 9, "O_O_bonds": 0}, "structure_from_the_learned_potentials": {"cell_angstrom": [10.5, 10.5, 29.0], "elements": "O O O O O Si Si Si Si O Si Si O O O O O O O O Si Si O O Si Si O O O O Si O O Si Si O O Si O O Si Si Si Si O Si O O O O O O Si Si O O O Si O O O O O Si O O O O O Si O O Hf O Hf Hf Hf Hf O O O O O O O O O O O Hf O O O O O O O O O O O O O O Hf Hf Hf O O O O O Hf Hf Hf O O O O O Hf Hf Hf Hf Hf Hf O Hf O Hf Hf O O O O O Hf Hf O O Hf O O O Zr O Sn O O O O Zr O O O O O O O Zr O Zr Zr O Sn O O Zr", "tags": "011010011110010011100101011000111100001111111011100001110000000000111001221111211121211221222121121212211212212121211212122122221122111121222112111111111111111111111111", "positions_angstrom": [[1.5, 6.109, 8.569], [10.437, 2.709, 10.242], [0.35, 0.431, 11.399], [9.453, 1.032, 5.242], [9.821, 8.654, 11.733], [4.208, 8.184, 6.248], [9.647, 2.476, 6.037], [9.746, 7.043, 11.844], [0.629, 9.352, 11.078], [4.135, 9.131, 10.664], [6.806, 4.063, 9.386], [3.072, 6.487, 8.436], [7.533, 4.379, 7.939], [0.15, 6.542, 13.082], [8.498, 3.562, 5.624], [2.8, 2.696, 7.562], [2.276, 1.559, 9.882], [10.337, 6.482, 15.916], [6.011, 7.084, 10.874], [9.347, 2.106, 7.6], [7.524, 4.675, 6.352], [0.823, 6.579, 14.604], [7.769, 8.031, 7.681], [2.45, 4.069, 9.945], [6.704, 9.218, 7.711], [0.297, 7.172, 8.967], [8.236, 6.736, 12.246], [3.265, 4.152, 5.477], [8.193, 6.123, 5.968], [9.105, 8.671, 5.441], [1.542, 2.86, 10.62], [6.016, 2.558, 12.438], [9.073, 0.443, 9.712], [6.854, 1.813, 11.307], [9.963, 10.041, 5.754], [0.976, 9.902, 5.234], [5.645, 8.907, 6.526], [2.952, 1.328, 8.426], [5.997, 0.476, 10.935], [1.506, 3.049, 12.194], [6.97, 5.996, 11.631], [4.552, 7.673, 11.254], [9.676, 1.404, 10.858], [3.843, 4.715, 10.428], [10.077, 6.511, 10.298], [2.338, 2.895, 6.005], [8.406, 1.638, 11.835], [3.655, 6.45, 10.073], [7.51, 4.991, 10.498], [3.351, 7.867, 7.601], [0.69, 3.065, 5.873], [9.98, 10.101, 7.376], [4.397, 5.188, 6.115], [5.077, 10.226, 9.852], [5.941, 9.121, 9.087], [3.9, 4.583, 11.993], [5.934, 4.643, 5.912], [2.359, 10.478, 5.85], [3.961, 5.355, 7.684], [3.424, 9.337, 5.428], [2.252, 0.192, 7.482], [2.692, 1.472, 5.255], [4.458, 0.77, 8.69], [8.807, 7.499, 6.574], [10.143, 7.243, 7.437], [4.354, 6.725, 5.5], [0.825, 8.634, 9.587], [7.05, 2.536, 9.836], [5.182, 4.275, 9.628], [9.003, 0.622, 8.158], [7.481, 0.161, 7.728], [1.873, 9.093, 12.065], [4.066, 4.95, 23.337], [5.216, 3.2, 23.762], [8.449, 8.43, 19.565], [5.824, 3.351, 17.893], [0.521, 6.786, 17.916], [0.462, 10.229, 18.297], [10.466, 3.209, 23.766], [1.656, 10.193, 20.076], [4.294, 6.642, 20.031], [4.239, 3.116, 19.575], [2.774, 3.207, 23.712], [4.09, 2.887, 16.874], [5.537, 4.951, 21.948], [9.538, 6.612, 19.507], [9.828, 8.518, 17.953], [5.536, 8.452, 21.945], [10.463, 10.208, 23.76], [5.652, 10.089, 18.434], [8.021, 10.207, 23.711], [8.063, 8.456, 21.754], [5.537, 1.454, 21.943], [9.739, 1.447, 18.014], [2.771, 10.204, 23.708], [9.501, 3.188, 19.852], [6.928, 3.463, 16.208], [2.815, 1.459, 21.753], [4.845, 8.01, 15.614], [2.814, 8.458, 21.748], [1.688, 3.183, 20.123], [5.213, 10.203, 23.758], [5.211, 6.701, 23.76], [7.028, 5.184, 18.073], [5.711, 6.737, 18.564], [1.402, 10.209, 22.235], [3.106, 1.475, 19.735], [8.064, 4.955, 21.756], [10.462, 6.705, 23.762], [4.39, 8.308, 18.156], [8.019, 6.709, 23.711], [6.929, 8.451, 18.187], [6.655, 3.203, 22.236], [8.245, 1.454, 19.559], [1.405, 3.209, 22.237], [4.238, 10.262, 19.871], [7.006, 6.702, 20.139], [8.066, 1.458, 21.755], [9.416, 10.213, 19.796], [8.023, 3.206, 23.713], [3.122, 4.923, 19.661], [4.064, 8.452, 23.334], [9.314, 8.456, 23.339], [8.383, 4.906, 19.595], [6.651, 6.703, 22.236], [9.317, 4.955, 23.34], [2.77, 6.708, 23.704], [4.069, 1.453, 23.336], [1.738, 6.693, 20.02], [0.438, 3.12, 18.361], [6.652, 10.204, 22.236], [0.286, 8.458, 21.949], [6.932, 10.219, 20.11], [6.963, 3.263, 19.925], [1.792, 8.491, 18.157], [4.453, 5.163, 17.946], [9.318, 1.458, 23.34], [3.041, 8.372, 19.727], [0.287, 1.462, 21.949], [2.815, 4.953, 21.751], [1.4, 6.707, 22.233], [2.453, 6.666, 16.675], [0.876, 1.176, 14.232], [0.285, 4.957, 21.947], [2.8, 1.366, 16.107], [4.104, 0.15, 17.183], [1.644, 9.906, 13.87], [1.861, 1.507, 18.171], [6.628, 1.386, 18.155], [1.735, 4.816, 18.16], [1.435, 10.214, 16.41], [8.379, 4.795, 15.948], [3.231, 2.761, 14.41], [1.409, 3.115, 16.235], [1.61, 8.042, 14.687], [4.551, 5.098, 14.965], [1.727, 5.202, 14.559], [7.312, 6.326, 15.284], [6.225, 5.354, 12.912], [2.957, 4.69, 16.299], [4.355, 7.476, 12.812], [3.13, 8.682, 16.365], [0.879, 3.199, 14.148], [9.577, 3.899, 14.585], [5.585, 6.721, 14.386], [9.598, 4.656, 17.736], [3.345, 10.26, 14.765], [4.74, 3.666, 13.513]]}, "structure_after_r2SCAN": {"cell_angstrom": [10.5, 10.5, 29.0], "elements": "O O O O O Si Si Si Si O Si Si O O O O O O O O Si Si O O Si Si O O O O Si O O Si Si O O Si O O Si Si Si Si O Si O O O O O O Si Si O O O Si O O O O O Si O O O O O Si O O Hf O Hf Hf Hf Hf O O O O O O O O O O O Hf O O O O O O O O O O O O O O Hf Hf Hf O O O O O Hf Hf Hf O O O O O Hf Hf Hf Hf Hf Hf O Hf O Hf Hf O O O O O Hf Hf O O Hf O O O Zr O Sn O O O O Zr O O O O O O O Zr O Zr Zr O Sn O O Zr", "tags": "011010011110010011100101011000111100001111111011100001110000000000111001221111211121211221222121121212211212212121211212122122221122111121222112111111111111111111111111", "positions_angstrom": [[1.5, 6.109, 8.569], [10.477, 2.707, 10.203], [0.438, 0.417, 11.306], [9.453, 1.032, 5.242], [9.911, 8.652, 11.762], [4.208, 8.184, 6.248], [9.647, 2.476, 6.037], [9.804, 7.044, 11.836], [0.722, 9.334, 11.094], [4.167, 9.106, 10.657], [6.853, 4.037, 9.382], [3.072, 6.487, 8.436], [7.533, 4.379, 7.939], [0.219, 6.469, 13.032], [8.498, 3.562, 5.624], [2.8, 2.696, 7.562], [2.307, 1.567, 9.876], [10.587, 6.359, 15.847], [6.067, 7.049, 10.762], [9.347, 2.106, 7.6], [7.524, 4.675, 6.352], [1.006, 6.46, 14.497], [7.769, 8.031, 7.681], [2.498, 4.08, 9.89], [6.704, 9.218, 7.711], [0.313, 7.183, 8.964], [8.268, 6.797, 12.189], [3.265, 4.152, 5.477], [8.193, 6.123, 5.968], [9.105, 8.671, 5.441], [1.58, 2.881, 10.572], [6.124, 2.508, 12.385], [9.087, 0.433, 9.703], [6.95, 1.757, 11.259], [9.963, 10.041, 5.754], [0.976, 9.902, 5.234], [5.645, 8.907, 6.526], [2.952, 1.328, 8.426], [6.07, 0.436, 10.892], [1.586, 3.072, 12.132], [7.055, 6.001, 11.534], [4.62, 7.641, 11.208], [9.752, 1.383, 10.826], [3.893, 4.701, 10.397], [10.088, 6.524, 10.28], [2.338, 2.895, 6.005], [8.488, 1.602, 11.811], [3.688, 6.438, 10.049], [7.613, 4.97, 10.445], [3.351, 7.867, 7.601], [0.69, 3.065, 5.873], [9.98, 10.101, 7.376], [4.397, 5.188, 6.115], [5.087, 10.216, 9.847], [5.929, 9.104, 9.068], [3.978, 4.536, 11.95], [5.934, 4.643, 5.912], [2.359, 10.478, 5.85], [3.961, 5.355, 7.684], [3.424, 9.337, 5.428], [2.252, 0.192, 7.482], [2.692, 1.472, 5.255], [4.458, 0.77, 8.69], [8.807, 7.499, 6.574], [10.143, 7.243, 7.437], [4.354, 6.725, 5.5], [0.882, 8.62, 9.589], [7.11, 2.508, 9.802], [5.238, 4.268, 9.6], [9.003, 0.622, 8.158], [7.481, 0.161, 7.728], [1.949, 9.086, 12.089], [4.441, 4.786, 23.121], [5.591, 3.035, 23.546], [8.77, 8.268, 19.36], [6.102, 3.191, 17.7], [0.896, 6.711, 17.78], [0.753, 10.102, 18.145], [10.841, 3.044, 23.55], [2.014, 10.053, 19.884], [4.637, 6.493, 19.831], [4.574, 2.948, 19.352], [3.149, 3.042, 23.496], [4.352, 2.757, 16.683], [5.912, 4.786, 21.732], [9.878, 6.431, 19.271], [10.159, 8.391, 17.79], [5.911, 8.288, 21.729], [10.838, 10.043, 23.544], [5.995, 9.925, 18.196], [8.396, 10.042, 23.495], [8.438, 8.292, 21.538], [5.912, 1.289, 21.727], [10.02, 1.289, 17.822], [3.147, 10.039, 23.492], [9.839, 3.008, 19.708], [7.082, 3.339, 15.942], [3.191, 1.294, 21.537], [5.182, 8.042, 15.42], [3.189, 8.293, 21.532], [2.048, 3.014, 19.903], [5.588, 10.038, 23.542], [5.586, 6.536, 23.544], [7.32, 5.001, 17.867], [6.035, 6.575, 18.363], [1.777, 10.044, 22.019], [3.437, 1.307, 19.521], [8.44, 4.79, 21.54], [10.837, 6.54, 23.546], [4.73, 8.154, 17.94], [8.395, 6.545, 23.495], [7.264, 8.278, 17.972], [7.03, 3.038, 22.02], [8.565, 1.299, 19.359], [1.78, 3.045, 22.021], [4.603, 10.112, 19.649], [7.363, 6.539, 19.913], [8.441, 1.294, 21.539], [9.766, 10.063, 19.621], [8.398, 3.042, 23.497], [3.45, 4.766, 19.452], [4.439, 8.287, 23.118], [9.69, 8.291, 23.123], [8.715, 4.722, 19.386], [7.026, 6.538, 22.02], [9.693, 4.79, 23.124], [3.145, 6.543, 23.488], [4.444, 1.288, 23.12], [2.087, 6.572, 19.774], [0.729, 2.958, 18.172], [7.028, 10.039, 22.02], [0.661, 8.293, 21.733], [7.286, 10.04, 19.865], [7.3, 3.096, 19.709], [2.134, 8.44, 17.957], [4.74, 5.011, 17.76], [9.693, 1.293, 23.124], [3.407, 8.245, 19.518], [0.663, 1.297, 21.733], [3.19, 4.788, 21.535], [1.775, 6.542, 22.017], [2.778, 6.559, 16.544], [0.899, 1.096, 14.035], [0.661, 4.792, 21.731], [3.099, 1.265, 15.947], [4.362, -0.001, 17.003], [1.697, 9.819, 13.942], [2.154, 1.316, 17.965], [6.92, 1.237, 17.936], [2.0, 4.681, 17.99], [1.612, 10.08, 16.133], [8.545, 4.672, 15.833], [3.381, 2.692, 14.29], [1.632, 2.971, 16.115], [1.836, 7.891, 14.576], [4.745, 5.068, 14.873], [1.91, 5.092, 14.441], [7.507, 6.238, 15.185], [6.342, 5.3, 12.798], [3.173, 4.571, 16.149], [4.481, 7.389, 12.758], [3.431, 8.578, 16.166], [1.003, 3.086, 14.077], [9.726, 3.827, 14.452], [5.809, 6.656, 14.268], [9.81, 4.36, 17.547], [3.527, 10.198, 14.568], [4.885, 3.625, 13.437]]}, "run_times": ["melt and quench of 2 cells with the learned potential PET-MAD, 64 runs (168 atoms): 4,384 to 7,392 s each on 4 vCPUs (AMD EPYC).", "r²SCAN relaxation, 128 runs (168 atoms): 112 to 1,447 s each on 16 vCPUs (AMD EPYC, Intel Xeon).", "HSE06 single point, 4 runs (168 atoms): 461 to 690 s each on 16 vCPUs (AMD EPYC, Intel Xeon)."]}